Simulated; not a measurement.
{"step": "NH2* + O* → NH* + OH*", "face": "hexagonal MoSi₂(10-11)", "about": "Part of a network of reactions for the thermal atomic layer deposition of MoSi2 on itself. The slab was cut from the crystal at rev-vdW-DF2's lattice (a = 4.612, c = 6.600 Å), and is 6.8 Å thick, with its lowest 45% of atoms held and Si outermost. In rev-vdW-DF2 it had the lowest surface energy, by only 0.7%, of 24 endings of 6 low-index faces that aren't polar, each in its smallest cell, at chemical potentials midway between those of the film's equilibria with its two neighbouring solids. In rev-vdW-DF2's tests of this slab with Cl, CO and an adatom, a finer k-mesh than the energies' moved an energy of adsorption by up to 0.02 eV (1.5%), a wider cell (where the site was the same) by 0.02 eV (1.3%), and more held layers by 0.03 eV (2.0%), where the percentages are of those energies' mean size. The solid MoSi2 of a cycle's reactions is the usual form, against which this one's static energy is +0.028 eV an atom in rev-vdW-DF2. The film is taken to be this form of the crystal, though it may grow in another, or be amorphous.", "method": "Plane-wave PAW DFT in our DFT code. rev-vdW-DF2 made the structures and vibrations, from starts that learned potentials proposed, and r²SCAN+rVV10, optB88-vdW and RPBE are single points on those structures. optB88-vdW is close kin to rev-vdW-DF2, so their agreement shows little, and RPBE has no dispersion, so it binds large fragments too weakly. A star marks what is adsorbed. Each fragment is alone in its cell on a clean face, where a film that grows is crowded and rough. Energies are electronic, with no zero-point energy unless they say so. The slab is Mo18Si42, with its lowest 27 atoms held, in a cell of 1.07 nm² by 22.5 Å, with a dipole correction. Its k-mesh is 2×2 shifted for structures and 3×3 for energies, which are extrapolated from a Gaussian smearing of 0.2 eV. Each energy had a search for lower electronic states. rev-vdW-DF2's also tested for a magnet, and the other methods have spin only where it found one. Wavenumbers are with the slab held still, so by the reduced mass the stretch of a bond to one of its atoms is too low, by up to about half where that atom is much the lighter. Reactants and products are each at their lowest found, and apart, from runs that aren't among those timed here. Atoms count as bonded within 1.22 times the sum of their covalent radii plus 0.1 Å, and hollows of different stacking aren't told apart.", "search": "The learned potential PET-MAD began 18 scans and 40 guesses with the bonds half made, and refined the lowest, which it also tried at 24 other places. Another learned potential climbed from 32 copies of the lowest tops. DFT tried 2 of the lowest paths, and a lower one may exist. Moves between sites and conformers are taken to be faster than the step. One calculator jumped between all these structures, which is the likely cause of any warning on its trajectory's energy.", "known_errors": ["Against 15 barriers of small molecules on Ru, Rh, Ir and NiAl, derived from measurements (three are those of functionals that match molecular beams, one of them RPBE), the mean absolute error was 0.41 eV (46% of the mean size) in rev-vdW-DF2, 0.50 (55%) in r²SCAN+rVV10, 0.35 (39%) in optB88-vdW and 0.16 (18%) in RPBE. On average rev-vdW-DF2 put the 7 from the gas 0.56 eV (77%) too low, the 5 splittings on the surface 0.29 eV (31%) too low and the 3 recombinations 0.28 eV (22%) too high. In rev-vdW-DF2, 29 differences between them of over 0.2 eV (0.87 on average) were 58% off, and 86% had the right sign. So rev-vdW-DF2 missed our pass mark (0.2 eV and 25%, with differences under 50% off and 85% right in sign). RPBE met it. Trends between faces are barely tested. No measured case had a halogen, a precursor or a large ligand, or was on Mo or a silicide.", "A random 162 steps were searched again on PET-MAD alone, about three times as hard and from another seed. In rev-vdW-DF2 its top was over 0.1 eV lower (about 14% of a typical barrier) in 24, and that much higher in 11. Only 10 of the lower ones were converged saddles that lead to the products, and those were at most 0.5 eV lower.", "As a test of the program alone, VASP made r²SCAN+rVV10 single points on the same structures for 1099 steps of smaller fragments without spin. Its barriers differed from our DFT code's by a mean 0.004 eV (0.6% of their mean size), and by at most 0.03."], "outcome": "The top is a saddle that was converged on DFT's forces, with a negative curvature along its mode. DFT relaxations from its two sides gave the structures before and after it. Those could stop at 0.05 eV/Å, so either may be a shelf and no true minimum.", "top_above_the_reactants_eV": {"rev-vdW-DF2": 1.11, "r²SCAN+rVV10": 1.25, "optB88-vdW": 1.09, "RPBE": 1.11, "range": "0.16 eV, 14% of their mean size (0.16 eV without RPBE)"}, "reaction_energy_eV": {"rev-vdW-DF2": 0.44, "r²SCAN+rVV10": 0.51, "optB88-vdW": 0.42, "RPBE": 0.55, "range": "0.13 eV, 27% of their mean size (0.09 eV without RPBE)", "signs": "agree"}, "rates": {"about": "By transition-state theory, at kT/h over the highest in free energy of the top and the two sides, with no tunnelling, diffusion or count of equivalent paths. Where two fragments meet, a constant is per site, and is to be multiplied by both coverages. The adsorbate's atoms vibrate harmonically on a rigid slab, with imaginary modes and those under 50 cm⁻¹ raised to that, which understates the entropy of what is loosely bound.", "°C": [200, 300, 400], "forward": {"rev-vdW-DF2_zero_point_change_to_the_top_eV": -0.09, "rev-vdW-DF2_prefactor_over_the_top_at_300_°C_per_s": "3.2e+13", "log10_rate_constant_per_s": {"rev-vdW-DF2": [2.5, 4.5, 5.9], "r²SCAN+rVV10": [1.1, 3.3, 4.9], "optB88-vdW": [2.7, 4.7, 6.1], "RPBE": [2.5, 4.5, 5.9], "range": [1.6, 1.4, 1.2], "range_without_RPBE": [1.6, 1.4, 1.2]}}, "backward": {"rev-vdW-DF2_zero_point_change_to_the_top_eV": -0.05, "rev-vdW-DF2_prefactor_over_the_top_at_300_°C_per_s": "2.8e+13", "log10_rate_constant_per_s": {"rev-vdW-DF2": [6.8, 8.0, 8.9], "r²SCAN+rVV10": [6.0, 7.4, 8.4], "optB88-vdW": [6.8, 8.0, 8.9], "RPBE": [7.9, 9.0, 9.7], "range": [1.9, 1.6, 1.3], "range_without_RPBE": [0.8, 0.6, 0.5]}}}, "in_rev-vdW-DF2": {"apart": {"NH2*": "N to 1 Mo and 1 Si", "O*": "O to 2 Si", "NH*": "N to 1 Mo and 2 Si", "OH*": "O to 1 Mo and 1 Si"}, "along_the_path": {"before": {"eV_against_the_top_on_the_structures_mesh": -0.93, "parting_N1–H3_Å": 1.04, "forming_H3–O4_Å": 1.8, "bonded": "N to 1 Mo and 1 Si; O to 1 Mo and 1 Si"}, "top": {"eV_against_the_top_on_the_structures_mesh": 0.0, "parting_N1–H3_Å": 2.52, "forming_H3–O4_Å": 0.97, "bonded": "N to 1 Mo and 1 Si; O to 1 Si"}, "after": {"eV_against_the_top_on_the_structures_mesh": -0.1, "parting_N1–H3_Å": 3.44, "forming_H3–O4_Å": 0.97, "bonded": "N to 1 Mo and 1 Si; O to 1 Si"}}, "at_the_top": {"bonds_to_the_slab_Å": {"N1–Si(s)": [1.73], "N1–Mo(s)": [2.06], "O4–Si(s)": [1.68]}, "own_bonds_Å": {"N1–H2": 1.02, "H3–O4": 0.97}, "bader_charge_e": -2.0, "bader_charges_e": {"N1": -1.55, "H2": 0.37, "H3": 0.56, "O4": -1.38}, "work_function_eV": {"clean": 5.07, "with_it": 4.74}, "d_band_centre_of_the_bonded_atoms_when_clean_eV": -0.1, "largest_move_of_a_slab_atom_Å": 0.44, "wavenumbers_cm-1": "313i 106 190 246 386 459 611 631 811 901 3440 3666", "structure_Å": "N1 0.00 0.00 0.54; H2 0.42 -0.03 1.47; H3 0.20 -2.29 1.58; O4 0.65 -3.03 1.14; Mo(s) 0.93 0.82 -1.10; Si(s) -1.56 -0.60 0.09; Si(s) 0.10 -3.29 -0.43"}}, "run_times": ["a search for a fragment's poses with the learned potential PET-MAD (63 atoms): 101 s on 16 vCPUs (AMD EPYC).", "a search for a step's saddles with the learned potential PET-MAD (64 atoms): 1,120 s on 16 vCPUs (Intel Xeon).", "rev-vdW-DF2 search for a saddle and its ends in our DFT code, with the learned potential PET-MAD choosing the steps, 2 runs (64 atoms): 219 to 458 s each on 16 vCPUs (AMD EPYC, Intel Xeon).", "rev-vdW-DF2 relaxation of a slab in our DFT code (60 atoms): 35 s on 16 vCPUs (Intel Xeon).", "rev-vdW-DF2 single point on a slab in our DFT code, with a search for lower electronic states, 3 runs (60 to 64 atoms): 17 to 342 s each on 16 vCPUs (AMD EPYC).", "r²SCAN+rVV10 single point on a slab in our DFT code, with a search for lower electronic states, 2 runs (60 to 64 atoms): 61 to 92 s each on 16 vCPUs (AMD EPYC, Intel Xeon).", "optB88-vdW single point on a slab in our DFT code, with a search for lower electronic states, 2 runs (60 to 64 atoms): 39 to 101 s each on 16 vCPUs (AMD EPYC, Intel Xeon).", "RPBE single point on a slab in our DFT code, with a search for lower electronic states, 2 runs (60 to 64 atoms): 22 to 34 s each on 16 vCPUs (AMD EPYC, Intel Xeon).", "searches for saddles and their ends with a learned potential, and not DFT (64 atoms): 28 s on one shared H100.", "rev-vdW-DF2 force constants of an adsorbate by finite differences in our DFT code (64 atoms): 833 s on 16 vCPUs (Intel Xeon)."]}